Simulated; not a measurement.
{"material": "amorphous B₅₂Si₂₂Al₁₆Zn₁₀ oxide", "nominal_atomic_percent": {"Al": 6.25, "B": 20.31, "O": 60.94, "Si": 8.59, "Zn": 3.91}, "how_its_cells_were_made": "The learned potential PET-MAD-S 1.6 cooled 6 melts of about 99 atoms (starting temperature 3400 to 4200 K) at 95 to 120 K/ps, with its pressure corrected to DFT's, to 45% of their starting temperature, and then to 300 K in a few ps. VASP, in r²SCAN+rVV10 without spin, then relaxed each glass's atoms and volume at 0 K. Springs kept the hot anions from pairing. So fast a quench leaves more disorder than a real glass has, and the composition may really crystallise or unmix.", "caution": "Some of these results are doubtful; see the notes after them.", "cells": 6, "density": {"method": "The volume that VASP's r²SCAN+rVV10 gave after the learned potential's quench.", "known_error": "It was 4% from the measured density (root mean square) in 45 oxide glasses and dense films.", "g_per_cm3": 2.43}, "thermal_conductivity": {"method": "Calculated by the harmonic theory of Allen and Feldman, in r²SCAN+rVV10 without spin, by our plane-wave PAW DFT code. That relaxed each cell's atoms again at its volume, to 0.003 eV/Å, and found its force constants by perturbation theory, at 500 eV and Γ. They were interpolated to 4×4×4 wavevectors, with the long-ranged forces of the Born charges. A mode's diffusivity sums its couplings to the others by the heat flux, and we gave that sum's delta function a Gaussian's standard deviation of 1.7 to 1.8 meV, which is four spacings of the lower half of the modes. The modes have Bose–Einstein statistics, and the structure is frozen at every temperature. Anharmonicity, the long free paths of sound waves, any electrons' heat and a film's interfaces are left out.", "known_error": "It usually reads low, and it failed its check on films. For about 55 bulk oxide glasses at room temperature, it gave a median 0.8 of the measured value, and 0.65 to 1.1 for eight in ten. About a quarter of those were measured as diffusivities, which we multiplied by our own heat capacities. For 19 oxide and nitride films the median was 0.8 too, but that range was 0.5 to 1.6, and it predicted the changes between one laboratory's films no better than assuming none. In–Zn and In–Ga–Zn oxides read 0.45 to 0.75, and no oxide of Hf or Zr could be checked. Other temperatures are nearly unchecked, and the cold values can be much lower still, as Si₃N₄'s was at 100 K.", "numerical_tests": "In tests on three to fourteen oxide cells each, other k-points, a higher cutoff or HSE06 moved the value at 300 K by under 2%. Twice the atoms moved Al₂O₃'s by 2%, and SiO₂'s by −1 ± 8%. VASP's force constants, with our own sum, agreed within 3% in two cells.", "at_300_k_w_per_m_k": 0.687, "its_standard_error_over_the_cells": 0.01, "by_cell_at_300_k_w_per_m_k": {"1": 0.665, "2": 0.674, "3": 0.654, "4": 0.689, "5": 0.712, "6": 0.727}, "thermal_diffusivity_at_300_k_mm2_per_s": 0.369, "by_temperature_w_per_m_k": {"100 K": 0.347, "150 K": 0.472, "200 K": 0.564, "250 K": 0.633, "300 K": 0.687, "400 K": 0.764, "500 K": 0.815, "600 K": 0.85}}, "minimum_thermal_conductivity": {"method": "Cahill and Pohl's formula, for comparison, with the speeds of sound from Voigt's averages of VASP's r²SCAN+rVV10 elastic constants. For those a learned potential proposed how the ions follow a strain.", "known_error": "For about 75 oxides and nitrides, the value at 300 K was a median 1.0 times the measured one, and 0.7 to 1.6 for eight in ten. Such cells' Young's moduli average about a fifth under the measured ones, so the speeds are probably a tenth low.", "longitudinal_and_transverse_speeds_km_per_s": [4.9, 2.92], "at_300_k_w_per_m_k": 0.98, "at_high_temperature_w_per_m_k": 1.1}, "thermodynamics": {"method": "Our harmonic sums over the same r²SCAN+rVV10 modes of our DFT code, at constant volume.", "known_error": "They weren't checked against measurements. They leave out anharmonicity, expansion, the glass transition and the configurational entropy.", "heat_capacity_j_per_g_k": {"100 K": 0.291, "150 K": 0.437, "200 K": 0.563, "250 K": 0.671, "300 K": 0.764, "400 K": 0.909, "500 K": 1.01, "600 K": 1.09}, "vibrational_entropy_at_300_k_j_per_k_and_mole_of_atoms": 14.3, "zero_point_energy_mev_per_atom": 112.0}, "vibrations": {"method": "Our sums over the same harmonic r²SCAN+rVV10 modes and Allen–Feldman diffusivities of our DFT code, with the cells pooled. A participation ratio is 1 where all atoms share a mode's energy equally.", "known_error": "They weren't checked against measurements. In four cells of various glasses, VASP's wavenumbers agreed within about 5 cm⁻¹ (root mean square). So small a cell describes the lowest band poorly, and overstates a localised mode's participation ratio.", "columns": ["per cent of the modes", "their mean diffusivity in mm²/s", "per cent of the conductivity at 300 K", "their mean participation ratio at Γ", "per cent of the infrared intensity at Γ, by the Born charges of every cell"], "by_wavenumber_per_cm": {"0 to 100": [7.1, 0.624, 20.7, 0.33, 0.2], "100 to 200": [12.6, 0.473, 27.2, 0.38, 0.7], "200 to 300": [10.6, 0.39, 17.4, 0.4, 1.3], "300 to 400": [9.5, 0.359, 12.9, 0.39, 2.8], "400 to 500": [8.7, 0.276, 7.8, 0.38, 4.0], "500 to 600": [7.4, 0.237, 4.8, 0.33, 4.2], "600 to 700": [8.9, 0.204, 4.0, 0.27, 5.9], "700 to 800": [6.7, 0.2, 2.4, 0.28, 6.1], "800 to 900": [4.5, 0.147, 0.9, 0.21, 4.8], "900 to 1000": [4.0, 0.107, 0.5, 0.16, 6.6], "1000 to 1100": [4.3, 0.121, 0.4, 0.14, 9.4], "1100 to 1200": [3.9, 0.12, 0.3, 0.11, 10.9], "1200 to 1300": [3.1, 0.166, 0.2, 0.11, 12.2], "1300 to 1400": [3.4, 0.203, 0.2, 0.12, 13.0], "1400 to 1500": [3.3, 0.249, 0.2, 0.11, 12.3], "1500 to 1600": [1.8, 0.203, 0.1, 0.08, 4.5], "1600 to 1700": [0.1, 0.077, 0.0, 0.02, 0.2], "1900 to 2000": [0.1, 0.029, 0.0, 0.03, 0.1], "2000 to 2100": [0.1, 0.051, 0.0, 0.03, 0.8]}}, "dielectric_response": {"method": "Perturbation theory in r²SCAN+rVV10 by our DFT code, on a shifted 2×2×2 mesh, with the ions' part from the harmonic modes at Γ. One soft mode can dominate that part in a cell, so these are medians over every cell.", "known_error": "These weren't themselves checked against measurements. In 356 oxide cells both constants were a median 2% above those of a method in VASP, whose static constant erred by about 25% against measured oxides. That one was 1.6 to 1.8 times too high for five of nine films with much La or Zr, and only 0.4 to 0.6 of the four highest measured constants, those of Nb₂O₅, SrTa₂O₆, LaLuO₃ and a bismuth borate.", "electronic_dielectric_constant": 2.33, "static_dielectric_constant": 5.05, "mean_born_charges_e": {"Al": 2.76, "B": 2.2, "O": -1.6, "Si": 3.25, "Zn": 2.04}}, "notes_on_the_results": {"caution": ["In these cells, as last relaxed in r²SCAN+rVV10 by our DFT code, boron has only two neighbours within 2 Å at 3 of 121 sites. The learned potential's fast quench often leaves such atoms, which a real glass needn't have. In r²SCAN+rVV10, cells with them typically have a harmonic mode at 1,800 to 2,100 cm⁻¹, which cells without them lack."]}, "run_times": ["r²SCAN+rVV10 relaxation, perturbation theory with a field and Allen–Feldman sums in our DFT code, 6 runs (97 to 102 atoms): 331 to 497 s each on 16 vCPUs (AMD EPYC)."]}